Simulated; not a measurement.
{"formula": "Ca2LaIr2", "space_group": "Immm", "property": "Bader charges", "method": {"name": "r²SCAN, with Bader's analysis of the density", "program": "our DFT code", "known_error": "In our tests on over 100 crystals, our DFT code's and VASP's mean charges of an element differed by 0.01 e in the median, and by about 0.3 e at most, in perchlorates, where our DFT code's match a calculation with all the electrons."}, "notes": ["A Bader charge is not an oxidation state: in a salt it's usually smaller, and in an alloy it also counts how the atoms share the space.", "Our own script averages the atoms' charges, and gives any maximum of the density on a bond between two like atoms of a non-metal or metalloid to those atoms.", "Electrons between the atoms, as in an electride, count as an atom's unless the density has a maximum there.", "The values leave out spin–orbit coupling."], "structure": {"cell": {"a": 4.432, "b": 6.127, "c": 8.96}, "sites": [["Ca", "4i", 0, 0, 0.3018], ["La", "2b", 0, 0.5, 0.5], ["Ir", "4g", 0, 0.2887, 0]], "relaxed_in": "r²SCAN", "starting_structure": "a calculated one from the Alexandria database"}, "values": {"mean_charges_e": {"Ca": 1.33, "La": 1.09, "Ir": -1.87}, "mean_basin_volumes_Å3": {"Ca": 14.4, "La": 24.0, "Ir": 34.4}}, "ground_state": {"method": "r²SCAN", "program": "our DFT code", "energy_above_hull_meV_per_atom": 59, "magnetic_order": "none"}, "run_times": {"this_property": ["Our DFT code, r²SCAN single point with Bader charges (5 atoms, 768 k-points): 11 s on 4 vCPUs (AMD EPYC)."]}}